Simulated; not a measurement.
{"formula": "PbCu2O2", "space_group": "C2/c", "property": "the band gap in LAK, TASK, mTASK or HLE17, semilocal stand-ins for a hybrid", "method": {"name": "a meta-GGA made for gaps, starting from the crystal as relaxed in r²SCAN", "program": "VASP 6.6.1", "settings": {"functional": "LAK"}, "run_in": "LAK", "in_general": "Each meta-GGA is self-consistent on the ground state's structure and magnetic order, without spin–orbit coupling. Against measured gaps, our mean signed errors for s–p semiconductors and for insulators over 4.5 eV were: TASK +0.1 and −0.5 eV, mTASK +0.4 and +0.5, LAK −0.2 and −2.4, HLE17 −0.3 and −1.7, and r²SCAN −0.6 and −2.5. All were low for oxides with empty d shells, and TASK averaged −0.7 in oxides and fluorides. VASP gives the levels, and our own scripts find the band edges. Any check in GPAW calls Libxc through a wrapper of our own for LAK and HLE17, and makes some of its PAW files afresh."}, "structure": {"cell": {"a": 8.125, "b": 8.349, "c": 6.013, "beta": 132.51}, "sites": [["Pb", "4e", 0, 0.3769, 0.25], ["Cu", "4a", 0, 0, 0], ["Cu", "4c", 0.25, 0.25, 0], ["O", "8f", 0.1709, 0.1803, 0.2074]], "relaxed_in": "r²SCAN", "starting_structure": "a measured one from the Crystallography Open Database"}, "values": {"band_gap_in_LAK_in_eV": 0.94, "excess_of_the_least_direct_gap_over_the_band_gap_in_LAK_in_eV": 0.12}, "notes_on_the_results": {"notes": ["Band gap in LAK, by VASP, on the structure that r²SCAN gave: 0.94 eV, indirect, from the zone-boundary point k = (0.5, 0.5, −0.5) to the zone-boundary point k = (0, 1, 0). The least direct gap is 1.06 eV, at the zone-boundary point k = (0, 1, 0). Here k is in the reciprocal axes of the conventional cell.", "Band gap in r²SCAN itself, by our DFT code in the ground state: 0.85 eV, indirect, from the zone-boundary point k = (0.5, 0.5, −0.5) to the zone-boundary point k = (0, 1, 0)."]}, "run_times": {"this_calculation": ["VASP, LAK ground state and band-edge search (10 atoms, 5×5×5 k-mesh): 12 min on 16 vCPUs (AMD EPYC)."]}}